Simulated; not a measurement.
{"formula": "CaLa2Se4", "space_group": "Fd-3m", "property": "electric field gradients and quadrupole couplings", "method": {"name": "r²SCAN+rVV10", "program": "dft", "known_error": "In our tests on 74 crystals, 83 quadrupole couplings of various elements lay typically 10% from the measured ones, and within 25% four times in five, though small ones can be far off."}, "notes": ["The gradients are for atoms at rest. Vzz is the tensor's principal value of largest size. A coupling is the size of eQVzz/h, for the isotope's tabulated quadrupole moment Q (Stone, IAEA, INDC(NDS)-0833, 2021).", "The remaining notes are on the crystal's structure and ground state.", "The gap in r²SCAN+rVV10 is typically 20 to 30% too narrow, by our tests."], "caution": "The crystal's structure or ground state is in some doubt; see the notes after the results.", "values": {"sites": {"La": {"Vzz_1e21_V_per_m2": -2.26, "asymmetry": 0.0, "Vzz_axis": "along ⟨111⟩", "isotope": "139La", "quadrupole_coupling_size_MHz": 11.2, "highest_NQR_line_MHz": 2.41}, "Ca": {"Vzz_1e21_V_per_m2": 0.0}, "Se": {"Vzz_1e21_V_per_m2": 1.45, "asymmetry": 0.0}}}, "structure": {"origin_choice": 2, "cell": {"a": 12.397}, "sites": [["La", "16c", 0, 0, 0], ["Ca", "8b", 0.375, 0.375, 0.375], ["Se", "32e", 0.2423, 0.2423, 0.2423]], "relaxed_in": "r²SCAN+rVV10", "starting_structure": "a guess, made by putting other elements into a known structure and scaling its cell"}, "ground_state": {"method": "r²SCAN+rVV10", "program": "dft", "energy_above_hull_meV_per_atom": 149, "magnetic_order": "none"}, "notes_on_the_results": {"notes": ["Among the atoms of La, Vzz lies along 4 different directions.", "The remaining notes are on the crystal's structure and ground state.", "Another structure of this formula, one built by analogy with a form of SrLa₂Se₄, in space group I-42d, lies 143 meV per atom below the crystal."]}, "run_times": {"this_property": ["r²SCAN+rVV10 single point with electric field gradients (14 atoms, 5×5×5 k-mesh): 35 s on 4 vCPUs (Intel Xeon)."]}}